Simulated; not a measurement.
{"formula": "PtCrGeO6", "space_group": "P4_2nm", "property": "orbital make-up of the electronic states", "method": {"name": "r²SCAN, with Löwdin's projections of the states", "program": "our DFT code", "known_error": "In our tests on 61 crystals, our DFT code and VASP agreed within 0.05 eV on a centre and 1 point on a share nine times in ten, but another choice of orbitals often changes a share by 10 to 60% of itself, and typically moves a centre by 0.1 eV, or by 0.3 for an early metal's d and 0.7 for a metal's p."}, "notes": ["Our DFT code projects the states on free atoms' orbitals, made orthogonal by Löwdin's method, and our own script averages over energy, so counts and shares are approximate.", "A shell's centre is the mean energy of the middle 80% of its filled states, over all its element's atoms, and its marks are the means around their 10% and 90% points. Its count includes its share of the bonds, so a formally empty shell has one too.", "What a shell has below the lowest energy that is counted, as in the 2s bands of N, O and F, is left out, so its count can be short.", "Energies are from the valence-band top, and states are counted down to −12 eV, or −17 for Ge 4s. A shell may have gaps between its marks, so its centre is a mean and needn't be a level. Weight in a distant band can pull a mark far out, and the centre too.", "The shares of the highest filled and the lowest empty state are means over any states that are degenerate with them. Those within 0.3 eV can differ, since a flatter band nearby can outweigh that state.", "The rest of the states lies in shells that aren't named, such as most elements' outer s, or in no orbital, as between the atoms. Most metals' empty p shells aren't projected on, so their neighbours' counts and shares take in part of that weight.", "These states are calculated without spin–orbit coupling, which would split Pt 5d.", "The remaining notes are on the crystal's structure and ground state.", "r²SCAN can choose the wrong magnetic order, or give one to a crystal that really has none."], "caution": "The crystal's structure or ground state is in some doubt; see the notes after the results.", "values": {"filled_shells": {"Pt 5d": {"electrons_per_atom": 7.5, "centre_eV": -4.4, "lower_mark_eV": -7.7, "upper_mark_eV": -1.0}, "Cr 3d": {"electrons_per_atom": 4.0, "centre_eV": -3.24, "lower_mark_eV": -6.8, "upper_mark_eV": -0.7}, "Ge 4s": {"electrons_per_atom": 0.6, "centre_eV": -8.87, "lower_mark_eV": -9.8, "upper_mark_eV": -4.1}, "Ge 4p": {"electrons_per_atom": 0.9, "centre_eV": -6.17, "lower_mark_eV": -8.0, "upper_mark_eV": -2.8}, "O 2p": {"electrons_per_atom": 4.9, "centre_eV": -4.28, "lower_mark_eV": -7.6, "upper_mark_eV": -1.5}}, "shares_within_0.3_eV_of_the_valence_band_top_percent": {"O 2p": 50, "Cr 3d": 31, "Pt 5d": 15, "Ge 4p": 1, "the rest": 3}, "shares_within_0.3_eV_of_the_conduction_band_bottom_percent": {"Cr 3d": 45, "O 2p": 43, "Pt 5d": 8, "Ge 4p": 1, "the rest": 3}, "shares_of_the_highest_filled_state_percent": {"O 2p": 55, "Cr 3d": 22, "Pt 5d": 19, "Ge 4p": 1, "the rest": 3}, "shares_of_the_lowest_empty_state_percent": {"Cr 3d": 56, "O 2p": 37, "Pt 5d": 3, "the rest": 4}, "other_spins_edge_below_the_valence_band_top_eV": 0.42, "other_spins_edge_above_the_conduction_band_bottom_eV": 1.18, "top_and_bottom_have_opposite_spins": false}, "structure": {"cell": {"a": 4.453, "c": 8.969}, "sites": [["Pt", "2a", 0, 0, 0], ["Cr", "2a", 0, 0, 0.3334], ["Ge", "2a", 0, 0, 0.6653], ["O", "4c", 0.1867, 0.1867, 0.5019], ["O", "4c", 0.1968, 0.1968, 0.8264], ["O", "4c", 0.1996, 0.1996, 0.1728]], "relaxed_in": "r²SCAN", "starting_structure": "a calculated one from the Alexandria database"}, "ground_state": {"method": "r²SCAN", "program": "our DFT code", "energy_above_hull_meV_per_atom": 14, "magnetic_order": "ferromagnetic"}, "notes_on_the_results": {"notes": ["The remaining notes are on the crystal's structure and ground state.", "Without a U, the gap in r²SCAN of a compound with moments on an open d shell can be several times too narrow."]}, "run_times": {"this_property": ["Our DFT code, r²SCAN single point with density of states (18 atoms, 196 k-points, 1,183-point k-mesh for the density of states, spin-polarised): 53 s on 16 vCPUs (AMD EPYC)."]}}